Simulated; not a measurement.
{"material": "amorphous B₀.₇Y₀.₃O₁.₅ on GaN", "family": "amorphous insulators on GaN and silicon carbide", "design": {"channel": "GaN", "host": "B", "guest": "Y", "share": 0.3, "nitrogen": 0}, "what": "one periodic stack of amorphous B₀.₇Y₀.₃O₁.₅ and GaN(0001), with two interfaces", "formula": "Ga120Y15B35H18N120O84", "method": "Quenched from the melt with the learned potential PET-MAD, and partly relaxed in r²SCAN with the channel's inner planes held. The barriers use this stack's line-up, HSE06 edges for the channel, and dielectric-dependent PBE0 edges for the vibrating glass. The channel is two mirrored halves, whose backs are capped with hydrogen and face each other across a gap.", "check_against_measurements": {"summary": "Barriers for holes were compared with 18 photoemission values from three groups, mostly of simple oxides on GaN. A change of insulator within one group's values was 0.63 eV off, against 1.03 eV for predicting no change, but among the metal oxides alone it was hardly better than predicting no change. Barriers for electrons failed the same check (1.6 eV off, no better than no change), and oxynitrides, the interface's own dipole and the other properties are unchecked.", "properties": {"barrier for holes": {"bar": "missed, with an error in a change of 0.63 eV, where 0.5 was allowed and predicting no change gives 1.03", "least_change_taken_as_resolved": "0.65 eV"}}, "failed": {"barrier for electrons": "an error in a change of 1.63 eV, against a bar of 0.50 and 1.60 for predicting no change"}}, "known_limit": "Against 12 measured cases on GaN and SiC, ten of this method's conduction edges were within about 0.8 eV, as often high as low. MgO's was about 3 eV too low, and that of an oxide of Al and Ti 1.5 eV too high. So a change in the barrier for electrons between insulators was no better than predicting none.", "caveats": ["By our own rule, a cell is partly crystallised if its cations' strongest Bragg peak is over half a perfect crystal's. Glassy ones have 0.15 to 0.4 of it, and some lie between.", "The hybrid's gaps of these glasses can miss those of real films by about 2 eV either way. Silica's is 9.9 eV against a measured 8.9 (Afanas'ev and Stesmans, 2000), and MgO's barriers on GaN are 2.3 eV for holes and 0.1 for electrons, against a measured 1.2 and 2.8 (Supardan and colleagues, 2019)."], "quench_ps": 14.1, "partly_crystallised": false, "strongest_bragg_peak_of_the_cations": 0.147, "barriers_ev": {"electrons": 3.324, "holes": 1.623}, "r2scan_gap_at_one_k_point_ev": 1.978, "largest_force_left_ev_angstrom": 0.06, "structure_from_learned_potential": {"lattice_angstrom": [[9.567, 5.524, 0.0], [-9.567, 5.524, 0.0], [0.0, 0.0, 45.581]], "sites_fractional": [["Ga", 0.9989, 0.4973, 0.6174], ["Ga", 0.158, 0.8306, 0.6171], ["Ga", 0.003, 0.001, 0.6136], ["Ga", 0.1661, 0.3353, 0.6135], ["Ga", 0.3355, 0.6673, 0.6153], ["Ga", 0.3186, 0.1515, 0.6144], ["Ga", 0.4873, 0.489, 0.6153], ["Ga", 0.6702, 0.8374, 0.6165], ["Ga", 0.4959, 0.9989, 0.614], ["Ga", 0.6633, 0.3232, 0.6169], ["Ga", 0.8304, 0.6614, 0.6169], ["Ga", 0.8364, 0.1637, 0.6124], ["N", 0.1643, 0.665, 0.6021], ["N", 0.3264, 0.9899, 0.6003], ["N", 0.1634, 0.1695, 0.5992], ["N", 0.3328, 0.5007, 0.5998], ["N", 0.505, 0.8362, 0.6018], ["N", 0.4945, 0.3224, 0.603], ["N", 0.661, 0.6616, 0.6049], ["N", 0.8331, 0.9953, 0.6], ["N", 0.6679, 0.1636, 0.6008], ["N", 0.8277, 0.4938, 0.6029], ["N", 0.9924, 0.8283, 0.6016], ["N", 0.9994, 0.3343, 0.6006], ["Ga", 0.1663, 0.6665, 0.5594], ["Ga", 0.3318, 0.9979, 0.5582], ["Ga", 0.1664, 0.1674, 0.5575], ["Ga", 0.3333, 0.5004, 0.5579], ["Ga", 0.5008, 0.8337, 0.5588], ["Ga", 0.4995, 0.3313, 0.5592], ["Ga", 0.6662, 0.6663, 0.5597], ["Ga", 0.8332, 0.9989, 0.5578], ["Ga", 0.6667, 0.1666, 0.5583], ["Ga", 0.8331, 0.4989, 0.5595], ["Ga", 0.9996, 0.8325, 0.5588], ["Ga", 0.0006, 0.3346, 0.5582], ["N", 0.0, 0.5, 0.5445], ["N", 0.1667, 0.8333, 0.5445], ["N", 0.0, 0.0, 0.5445], ["N", 0.1667, 0.3333, 0.5445], ["N", 0.3333, 0.6667, 0.5445], ["N", 0.3333, 0.1667, 0.5445], ["N", 0.5, 0.5, 0.5445], ["N", 0.6667, 0.8333, 0.5445], ["N", 0.5, 0.0, 0.5445], ["N", 0.6667, 0.3333, 0.5445], ["N", 0.8333, 0.6667, 0.5445], ["N", 0.8333, 0.1667, 0.5445], ["Ga", 0.0, 0.5, 0.5016], ["Ga", 0.1667, 0.8333, 0.5016], ["Ga", 0.0, 0.0, 0.5016], ["Ga", 0.1667, 0.3333, 0.5016], ["Ga", 0.3333, 0.6667, 0.5016], ["Ga", 0.3333, 0.1667, 0.5016], ["Ga", 0.5, 0.5, 0.5016], ["Ga", 0.6667, 0.8333, 0.5016], ["Ga", 0.5, 0.0, 0.5016], ["Ga", 0.6667, 0.3333, 0.5016], ["Ga", 0.8333, 0.6667, 0.5016], ["Ga", 0.8333, 0.1667, 0.5016], ["N", 0.1667, 0.6667, 0.4875], ["N", 0.3333, 1.0, 0.4875], ["N", 0.1667, 0.1667, 0.4875], ["N", 0.3333, 0.5, 0.4875], ["N", 0.5, 0.8333, 0.4875], ["N", 0.5, 0.3333, 0.4875], ["N", 0.6667, 0.6667, 0.4875], ["N", 0.8333, 1.0, 0.4875], ["N", 0.6667, 0.1667, 0.4875], ["N", 0.8333, 0.5, 0.4875], ["N", 0.0, 0.8333, 0.4875], ["N", 1.0, 0.3333, 0.4875], ["Ga", 0.1667, 0.6667, 0.4446], ["Ga", 0.3333, 1.0, 0.4446], ["Ga", 0.1667, 0.1667, 0.4446], ["Ga", 0.3333, 0.5, 0.4446], ["Ga", 0.5, 0.8333, 0.4446], ["Ga", 0.5, 0.3333, 0.4446], ["Ga", 0.6667, 0.6667, 0.4446], ["Ga", 0.8333, 1.0, 0.4446], ["Ga", 0.6667, 0.1667, 0.4446], ["Ga", 0.8333, 0.5, 0.4446], ["Ga", 0.0, 0.8333, 0.4446], ["Ga", 1.0, 0.3333, 0.4446], ["N", 0.0, 0.5, 0.4306], ["N", 0.1667, 0.8333, 0.4306], ["N", 0.0, 0.0, 0.4306], ["N", 0.1667, 0.3333, 0.4306], ["N", 0.3333, 0.6667, 0.4306], ["N", 0.3333, 0.1667, 0.4306], ["N", 0.5, 0.5, 0.4306], ["N", 0.6667, 0.8333, 0.4306], ["N", 0.5, 0.0, 0.4306], ["N", 0.6667, 0.3333, 0.4306], ["N", 0.8333, 0.6667, 0.4306], ["N", 0.8333, 0.1667, 0.4306], ["Ga", 0.0, 0.5, 0.3876], ["Ga", 0.1667, 0.8333, 0.3876], ["Ga", 0.0, 0.0, 0.3876], ["Ga", 0.1667, 0.3333, 0.3876], ["Ga", 0.3333, 0.6667, 0.3876], ["Ga", 0.3333, 0.1667, 0.3876], ["Ga", 0.5, 0.5, 0.3876], ["Ga", 0.6667, 0.8333, 0.3876], ["Ga", 0.5, 0.0, 0.3876], ["Ga", 0.6667, 0.3333, 0.3876], ["Ga", 0.8333, 0.6667, 0.3876], ["Ga", 0.8333, 0.1667, 0.3876], ["N", 0.1667, 0.6667, 0.3736], ["N", 0.3333, 1.0, 0.3736], ["N", 0.1667, 0.1667, 0.3736], ["N", 0.3333, 0.5, 0.3736], ["N", 0.5, 0.8333, 0.3736], ["N", 0.5, 0.3333, 0.3736], ["N", 0.6667, 0.6667, 0.3736], ["N", 0.8333, 1.0, 0.3736], ["N", 0.6667, 0.1667, 0.3736], ["N", 0.8333, 0.5, 0.3736], ["N", 0.0, 0.8333, 0.3736], ["N", 1.0, 0.3333, 0.3736], ["H", 0.3333, 1.0, 0.3512], ["H", 0.1667, 0.1667, 0.3512], ["H", 0.3333, 0.5, 0.3512], ["H", 0.5, 0.8333, 0.3512], ["H", 0.6667, 0.6667, 0.3512], ["H", 0.6667, 0.1667, 0.3512], ["H", 0.8333, 0.5, 0.3512], ["H", 0.0, 0.8333, 0.3512], ["H", 1.0, 0.3333, 0.3512], ["Ga", 0.0057, 0.496, 0.9989], ["Ga", 0.1669, 0.8258, 0.0016], ["Ga", 0.0093, 0.0044, 0.0038], ["Ga", 0.1659, 0.3346, 0.002], ["Ga", 0.3405, 0.663, 0.0006], ["Ga", 0.3374, 0.1687, 0.0008], ["Ga", 0.4987, 0.4975, 0.0033], ["Ga", 0.6682, 0.8318, 0.9994], ["Ga", 0.5069, 0.0033, 0.999], ["Ga", 0.6683, 0.3356, 0.9956], ["Ga", 0.8354, 0.6706, 0.0023], ["Ga", 0.8294, 0.1682, 0.9989], ["N", 0.1716, 0.6624, 0.0137], ["N", 0.334, 0.9969, 0.0125], ["N", 0.1722, 0.1699, 0.0151], ["N", 0.3325, 0.4965, 0.0166], ["N", 0.5049, 0.8355, 0.0136], ["N", 0.5036, 0.3319, 0.0142], ["N", 0.6687, 0.6668, 0.0147], ["N", 0.8375, 0.0018, 0.0124], ["N", 0.6669, 0.1717, 0.0142], ["N", 0.8392, 0.5038, 0.0117], ["N", 0.0022, 0.8341, 0.016], ["N", 0.9954, 0.3283, 0.0152], ["Ga", 0.1671, 0.665, 0.0568], ["Ga", 0.3342, 0.9997, 0.0564], ["Ga", 0.1682, 0.1681, 0.0577], ["Ga", 0.3329, 0.4996, 0.0581], ["Ga", 0.5006, 0.834, 0.0566], ["Ga", 0.5015, 0.3328, 0.0568], ["Ga", 0.667, 0.6672, 0.0575], ["Ga", 0.8333, 0.0011, 0.0565], ["Ga", 0.6668, 0.1681, 0.0564], ["Ga", 0.8337, 0.499, 0.0559], ["Ga", 0.0002, 0.833, 0.0582], ["Ga", 0.9987, 0.3323, 0.0572], ["N", 0.0, 0.5, 0.071], ["N", 0.1667, 0.8333, 0.071], ["N", 0.0, 0.0, 0.071], ["N", 0.1667, 0.3333, 0.071], ["N", 0.3333, 0.6667, 0.071], ["N", 0.3333, 0.1667, 0.071], ["N", 0.5, 0.5, 0.071], ["N", 0.6667, 0.8333, 0.071], ["N", 0.5, 0.0, 0.071], ["N", 0.6667, 0.3333, 0.071], ["N", 0.8333, 0.6667, 0.071], ["N", 0.8333, 0.1667, 0.071], ["Ga", 0.0, 0.5, 0.114], ["Ga", 0.1667, 0.8333, 0.114], ["Ga", 0.0, 0.0, 0.114], ["Ga", 0.1667, 0.3333, 0.114], ["Ga", 0.3333, 0.6667, 0.114], ["Ga", 0.3333, 0.1667, 0.114], ["Ga", 0.5, 0.5, 0.114], ["Ga", 0.6667, 0.8333, 0.114], ["Ga", 0.5, 0.0, 0.114], ["Ga", 0.6667, 0.3333, 0.114], ["Ga", 0.8333, 0.6667, 0.114], ["Ga", 0.8333, 0.1667, 0.114], ["N", 0.1667, 0.6667, 0.128], ["N", 0.3333, 1.0, 0.128], ["N", 0.1667, 0.1667, 0.128], ["N", 0.3333, 0.5, 0.128], ["N", 0.5, 0.8333, 0.128], ["N", 0.5, 0.3333, 0.128], ["N", 0.6667, 0.6667, 0.128], ["N", 0.8333, 1.0, 0.128], ["N", 0.6667, 0.1667, 0.128], ["N", 0.8333, 0.5, 0.128], ["N", 0.0, 0.8333, 0.128], ["N", 1.0, 0.3333, 0.128], ["Ga", 0.1667, 0.6667, 0.1709], ["Ga", 0.3333, 1.0, 0.1709], ["Ga", 0.1667, 0.1667, 0.1709], ["Ga", 0.3333, 0.5, 0.1709], ["Ga", 0.5, 0.8333, 0.1709], ["Ga", 0.5, 0.3333, 0.1709], ["Ga", 0.6667, 0.6667, 0.1709], ["Ga", 0.8333, 1.0, 0.1709], ["Ga", 0.6667, 0.1667, 0.1709], ["Ga", 0.8333, 0.5, 0.1709], ["Ga", 0.0, 0.8333, 0.1709], ["Ga", 1.0, 0.3333, 0.1709], ["N", 0.0, 0.5, 0.185], ["N", 0.1667, 0.8333, 0.185], ["N", 0.0, 0.0, 0.185], ["N", 0.1667, 0.3333, 0.185], ["N", 0.3333, 0.6667, 0.185], ["N", 0.3333, 0.1667, 0.185], ["N", 0.5, 0.5, 0.185], ["N", 0.6667, 0.8333, 0.185], ["N", 0.5, 0.0, 0.185], ["N", 0.6667, 0.3333, 0.185], ["N", 0.8333, 0.6667, 0.185], ["N", 0.8333, 0.1667, 0.185], ["Ga", 0.0, 0.5, 0.2279], ["Ga", 0.1667, 0.8333, 0.2279], ["Ga", 0.0, 0.0, 0.2279], ["Ga", 0.1667, 0.3333, 0.2279], ["Ga", 0.3333, 0.6667, 0.2279], ["Ga", 0.3333, 0.1667, 0.2279], ["Ga", 0.5, 0.5, 0.2279], ["Ga", 0.6667, 0.8333, 0.2279], ["Ga", 0.5, 0.0, 0.2279], ["Ga", 0.6667, 0.3333, 0.2279], ["Ga", 0.8333, 0.6667, 0.2279], ["Ga", 0.8333, 0.1667, 0.2279], ["N", 0.1667, 0.6667, 0.242], ["N", 0.3333, 1.0, 0.242], ["N", 0.1667, 0.1667, 0.242], ["N", 0.3333, 0.5, 0.242], ["N", 0.5, 0.8333, 0.242], ["N", 0.5, 0.3333, 0.242], ["N", 0.6667, 0.6667, 0.242], ["N", 0.8333, 1.0, 0.242], ["N", 0.6667, 0.1667, 0.242], ["N", 0.8333, 0.5, 0.242], ["N", 0.0, 0.8333, 0.242], ["N", 1.0, 0.3333, 0.242], ["H", 0.3333, 1.0, 0.2643], ["H", 0.1667, 0.1667, 0.2643], ["H", 0.3333, 0.5, 0.2643], ["H", 0.5, 0.8333, 0.2643], ["H", 0.6667, 0.6667, 0.2643], ["H", 0.6667, 0.1667, 0.2643], ["H", 0.8333, 0.5, 0.2643], ["H", 0.0, 0.8333, 0.2643], ["H", 1.0, 0.3333, 0.2643], ["O", 0.9949, 0.4791, 0.6574], ["B", 0.1479, 0.0043, 0.8451], ["B", 0.2008, 0.388, 0.7155], ["O", 0.6413, 0.1208, 0.6931], ["O", 0.7275, 0.4863, 0.9059], ["O", 0.7749, 0.766, 0.7438], ["O", 0.488, 0.0389, 0.6527], ["O", 0.6681, 0.1438, 0.9163], ["O", 0.2003, 0.0418, 0.6448], ["O", 0.8713, 0.7649, 0.9591], ["O", 0.1691, 0.1174, 0.6917], ["O", 0.2585, 0.2411, 0.9034], ["O", 0.8378, 0.5763, 0.8117], ["O", 0.0752, 0.2743, 0.8258], ["O", 0.5579, 0.518, 0.8836], ["O", 0.2674, 0.9917, 0.84], ["Y", 0.7113, 0.1482, 0.7717], ["O", 0.365, 0.6395, 0.9622], ["O", 0.4824, 0.4985, 0.9638], ["B", 0.8673, 0.0391, 0.6664], ["Y", 0.0887, 0.2692, 0.878], ["O", 0.1872, 0.3468, 0.6535], ["O", 0.4634, 0.2814, 0.7164], ["B", 0.9515, 0.2601, 0.8194], ["O", 0.5042, 0.1986, 0.8933], ["B", 0.6596, 0.1062, 0.9463], ["B", 0.1251, 0.0643, 0.666], ["O", 0.3723, 0.8675, 0.8194], ["O", 0.0474, 0.9704, 0.825], ["O", 0.9892, 0.6845, 0.7002], ["O", 0.938, 0.6268, 0.7513], ["B", 0.8894, 0.0335, 0.7258], ["O", 0.8639, 0.1528, 0.6521], ["B", 0.1545, 0.6557, 0.8964], ["O", 0.9773, 0.9785, 0.7319], ["O", 0.1123, 0.436, 0.7076], ["B", 0.5923, 0.0006, 0.7106], ["B", 0.2518, 0.8642, 0.8282], ["O", 0.8774, 0.0467, 0.8789], ["O", 0.8401, 0.6466, 0.6583], ["B", 0.3107, 0.4038, 0.6677], ["O", 0.3206, 0.43, 0.6973], ["O", 0.5873, 0.0744, 0.8666], ["O", 0.3243, 0.1673, 0.9595], ["B", 0.4058, 0.5539, 0.9499], ["O", 0.0805, 0.9842, 0.9624], ["Y", 0.2434, 0.3437, 0.7854], ["O", 0.727, 0.9014, 0.6585], ["B", 0.0179, 0.8358, 0.9586], ["O", 0.1394, 0.1083, 0.7818], ["Y", 0.8984, 0.3054, 0.6876], ["O", 0.0417, 0.3476, 0.9183], ["B", 0.775, 0.3731, 0.7392], ["O", 0.028, 0.602, 0.9033], ["O", 0.3608, 0.6767, 0.654], ["O", 0.3842, 0.5152, 0.9217], ["O", 0.5595, 0.0021, 0.7388], ["B", 0.5901, 0.1462, 0.6672], ["O", 0.8081, 0.0314, 0.7479], ["B", 0.901, 0.8718, 0.752], ["O", 0.2955, 0.7921, 0.7156], ["O", 0.7071, 0.3642, 0.7641], ["B", 0.3661, 0.4187, 0.8415], ["O", 0.202, 0.0139, 0.9188], ["B", 0.2658, 0.6154, 0.7668], ["B", 0.7964, 0.9358, 0.8969], ["O", 0.5356, 0.0213, 0.9592], ["O", 0.624, 0.6967, 0.7935], ["O", 0.7753, 0.6099, 0.8594], ["B", 0.5357, 0.6539, 0.8167], ["Y", 0.4905, 0.1993, 0.8433], ["O", 0.5485, 0.7365, 0.8396], ["B", 0.488, 0.9661, 0.8048], ["O", 0.6911, 0.8275, 0.9594], ["O", 0.281, 0.7071, 0.8891], ["O", 0.5692, 0.5026, 0.7381], ["O", 0.9289, 0.3803, 0.8208], ["B", 0.2594, 0.8237, 0.7412], ["O", 0.6596, 0.2868, 0.6584], ["B", 0.7876, 0.5315, 0.8385], ["Y", 0.4939, 0.3682, 0.9244], ["Y", 0.239, 0.1156, 0.7352], ["O", 0.5285, 0.1053, 0.8041], ["O", 0.6579, 0.8559, 0.8905], ["O", 0.297, 0.4522, 0.8613], ["Y", 0.452, 0.6532, 0.8846], ["O", 0.6674, 0.356, 0.9563], ["Y", 0.8542, 0.3939, 0.9214], ["B", 0.0724, 0.3756, 0.9472], ["O", 0.4321, 0.5105, 0.817], ["B", 0.5808, 0.1321, 0.8929], ["O", 0.3615, 0.2948, 0.8378], ["O", 0.7394, 0.3861, 0.8454], ["B", 0.6898, 0.5405, 0.8836], ["O", 0.7948, 0.4682, 0.7149], ["O", 0.3824, 0.6224, 0.757], ["O", 0.9818, 0.0158, 0.6554], ["B", 0.208, 0.1062, 0.8977], ["O", 0.1819, 0.3049, 0.7387], ["O", 0.8821, 0.0778, 0.6976], ["Y", 0.5992, 0.4857, 0.6907], ["O", 0.5811, 0.9285, 0.7945], ["O", 0.1672, 0.5024, 0.7827], ["O", 0.6185, 0.6888, 0.6864], ["B", 0.9119, 0.6001, 0.7226], ["B", 0.0511, 0.9886, 0.7948], ["O", 0.7904, 0.1669, 0.959], ["O", 0.4378, 0.4313, 0.6546], ["B", 0.2109, 0.0633, 0.9467], ["B", 0.8548, 0.3619, 0.8474], ["O", 0.8553, 0.8966, 0.9198], ["Y", 0.0367, 0.5981, 0.793], ["O", 0.4042, 0.3021, 0.7657], ["O", 0.0149, 0.4543, 0.9597], ["O", 0.2326, 0.7231, 0.7649], ["Y", 0.1999, 0.6435, 0.682], ["O", 0.9484, 0.8713, 0.78], ["O", 0.5936, 0.878, 0.7024], ["O", 0.2389, 0.9293, 0.7481], ["O", 0.0929, 0.7745, 0.9633], ["O", 0.8316, 0.1394, 0.813], ["B", 0.7975, 0.8309, 0.9453], ["B", 0.4796, 0.3597, 0.7409], ["Y", 0.6939, 0.9689, 0.8462], ["Y", 0.7239, 0.5859, 0.7729], ["O", 0.0967, 0.76, 0.6555], ["O", 0.1285, 0.751, 0.8265], ["O", 0.136, 0.0545, 0.8714], ["O", 0.1421, 0.3245, 0.9626], ["B", 0.9705, 0.6944, 0.6697], ["B", 0.6404, 0.8149, 0.682], ["O", 0.8914, 0.3251, 0.8718], ["Y", 0.5887, 0.8051, 0.7532], ["O", 0.8367, 0.2958, 0.7352]]}, "structure_after_r2scan": {"lattice_angstrom": [[9.567, 5.524, 0.0], [-9.567, 5.524, 0.0], [0.0, 0.0, 45.581]], "sites_fractional": [["Ga", 1.0, 0.4997, 0.6174], ["Ga", 0.1592, 0.8317, 0.6168], ["Ga", 0.0046, 0.0041, 0.6141], ["Ga", 0.1677, 0.338, 0.6136], ["Ga", 0.3366, 0.6696, 0.6154], ["Ga", 0.3202, 0.1547, 0.6147], ["Ga", 0.4894, 0.4918, 0.6153], ["Ga", 0.6718, 0.8404, 0.6168], ["Ga", 0.4978, 0.0016, 0.6141], ["Ga", 0.6655, 0.3261, 0.6167], ["Ga", 0.8319, 0.6643, 0.6169], ["Ga", 0.8375, 0.1667, 0.6124], ["N", 0.1654, 0.667, 0.602], ["N", 0.3275, 0.9926, 0.6006], ["N", 0.1646, 0.1716, 0.5993], ["N", 0.3345, 0.5031, 0.5998], ["N", 0.5064, 0.8385, 0.6019], ["N", 0.496, 0.3249, 0.6031], ["N", 0.6625, 0.6647, 0.6048], ["N", 0.8349, 0.9979, 0.6003], ["N", 0.6693, 0.1659, 0.6006], ["N", 0.8293, 0.4968, 0.6028], ["N", 0.9944, 0.8319, 0.6017], ["N", 0.001, 0.3368, 0.6006], ["Ga", 0.1663, 0.6666, 0.5594], ["Ga", 0.3319, 0.9982, 0.5584], ["Ga", 0.1663, 0.1676, 0.5576], ["Ga", 0.3333, 0.5006, 0.558], ["Ga", 0.501, 0.834, 0.559], ["Ga", 0.4995, 0.3316, 0.5593], ["Ga", 0.6664, 0.6668, 0.5598], ["Ga", 0.8334, 0.9993, 0.5581], ["Ga", 0.6669, 0.1669, 0.5582], ["Ga", 0.8332, 0.4993, 0.5595], ["Ga", 0.9997, 0.8331, 0.5589], ["Ga", 0.0009, 0.3349, 0.5583], ["N", 0.0, 0.5, 0.5445], ["N", 0.1667, 0.8333, 0.5445], ["N", 0.0, 0.0, 0.5445], ["N", 0.1667, 0.3333, 0.5445], ["N", 0.3333, 0.6667, 0.5445], ["N", 0.3333, 0.1667, 0.5445], ["N", 0.5, 0.5, 0.5445], ["N", 0.6667, 0.8333, 0.5445], ["N", 0.5, 0.0, 0.5445], ["N", 0.6667, 0.3333, 0.5445], ["N", 0.8333, 0.6667, 0.5445], ["N", 0.8333, 0.1667, 0.5445], ["Ga", 0.0, 0.5, 0.5016], ["Ga", 0.1667, 0.8333, 0.5016], ["Ga", 0.0, 0.0, 0.5016], ["Ga", 0.1667, 0.3333, 0.5016], ["Ga", 0.3333, 0.6667, 0.5016], ["Ga", 0.3333, 0.1667, 0.5016], ["Ga", 0.5, 0.5, 0.5016], ["Ga", 0.6667, 0.8333, 0.5016], ["Ga", 0.5, 0.0, 0.5016], ["Ga", 0.6667, 0.3333, 0.5016], ["Ga", 0.8333, 0.6667, 0.5016], ["Ga", 0.8333, 0.1667, 0.5016], ["N", 0.1667, 0.6667, 0.4875], ["N", 0.3333, 1.0, 0.4875], ["N", 0.1667, 0.1667, 0.4875], ["N", 0.3333, 0.5, 0.4875], ["N", 0.5, 0.8333, 0.4875], ["N", 0.5, 0.3333, 0.4875], ["N", 0.6667, 0.6667, 0.4875], ["N", 0.8333, 1.0, 0.4875], ["N", 0.6667, 0.1667, 0.4875], ["N", 0.8333, 0.5, 0.4875], ["N", 0.0, 0.8333, 0.4875], ["N", 1.0, 0.3333, 0.4875], ["Ga", 0.1667, 0.6667, 0.4446], ["Ga", 0.3333, 1.0, 0.4446], ["Ga", 0.1667, 0.1667, 0.4446], ["Ga", 0.3333, 0.5, 0.4446], ["Ga", 0.5, 0.8333, 0.4446], ["Ga", 0.5, 0.3333, 0.4446], ["Ga", 0.6667, 0.6667, 0.4446], ["Ga", 0.8333, 1.0, 0.4446], ["Ga", 0.6667, 0.1667, 0.4446], ["Ga", 0.8333, 0.5, 0.4446], ["Ga", 0.0, 0.8333, 0.4446], ["Ga", 1.0, 0.3333, 0.4446], ["N", 0.0, 0.5, 0.4306], ["N", 0.1667, 0.8333, 0.4306], ["N", 0.0, 0.0, 0.4306], ["N", 0.1667, 0.3333, 0.4306], ["N", 0.3333, 0.6667, 0.4306], ["N", 0.3333, 0.1667, 0.4306], ["N", 0.5, 0.5, 0.4306], ["N", 0.6667, 0.8333, 0.4306], ["N", 0.5, 0.0, 0.4306], ["N", 0.6667, 0.3333, 0.4306], ["N", 0.8333, 0.6667, 0.4306], ["N", 0.8333, 0.1667, 0.4306], ["Ga", 0.0, 0.5, 0.3876], ["Ga", 0.1667, 0.8333, 0.3876], ["Ga", 0.0, 0.0, 0.3876], ["Ga", 0.1667, 0.3333, 0.3876], ["Ga", 0.3333, 0.6667, 0.3876], ["Ga", 0.3333, 0.1667, 0.3876], ["Ga", 0.5, 0.5, 0.3876], ["Ga", 0.6667, 0.8333, 0.3876], ["Ga", 0.5, 0.0, 0.3876], ["Ga", 0.6667, 0.3333, 0.3876], ["Ga", 0.8333, 0.6667, 0.3876], ["Ga", 0.8333, 0.1667, 0.3876], ["N", 0.1667, 0.6667, 0.3736], ["N", 0.3333, 1.0, 0.3736], ["N", 0.1667, 0.1667, 0.3736], ["N", 0.3333, 0.5, 0.3736], ["N", 0.5, 0.8333, 0.3736], ["N", 0.5, 0.3333, 0.3736], ["N", 0.6667, 0.6667, 0.3736], ["N", 0.8333, 1.0, 0.3736], ["N", 0.6667, 0.1667, 0.3736], ["N", 0.8333, 0.5, 0.3736], ["N", 0.0, 0.8333, 0.3736], ["N", 1.0, 0.3333, 0.3736], ["H", 0.3333, 1.0, 0.3512], ["H", 0.1667, 0.1667, 0.3512], ["H", 0.3333, 0.5, 0.3512], ["H", 0.5, 0.8333, 0.3512], ["H", 0.6667, 0.6667, 0.3512], ["H", 0.6667, 0.1667, 0.3512], ["H", 0.8333, 0.5, 0.3512], ["H", 0.0, 0.8333, 0.3512], ["H", 1.0, 0.3333, 0.3512], ["Ga", 0.0037, 0.4967, 0.999], ["Ga", 0.1657, 0.8267, 0.0013], ["Ga", 0.0086, 0.006, 0.0037], ["Ga", 0.1643, 0.3359, 0.0017], ["Ga", 0.3397, 0.6646, 0.0005], ["Ga", 0.3367, 0.1699, 0.0007], ["Ga", 0.4976, 0.4984, 0.0032], ["Ga", 0.6674, 0.8328, 0.9992], ["Ga", 0.5055, 0.0041, 0.9987], ["Ga", 0.6672, 0.3367, 0.9956], ["Ga", 0.8343, 0.6715, 0.0021], ["Ga", 0.8274, 0.1686, 0.9985], ["N", 0.1705, 0.6635, 0.0136], ["N", 0.3332, 0.998, 0.0125], ["N", 0.1716, 0.1716, 0.0149], ["N", 0.3313, 0.4974, 0.0165], ["N", 0.5044, 0.8368, 0.0136], ["N", 0.5027, 0.333, 0.0142], ["N", 0.6678, 0.6677, 0.0146], ["N", 0.8368, 0.0029, 0.0124], ["N", 0.6657, 0.1722, 0.0142], ["N", 0.8382, 0.5047, 0.0119], ["N", 0.0014, 0.8353, 0.0159], ["N", 0.9938, 0.3288, 0.0151], ["Ga", 0.167, 0.6653, 0.0567], ["Ga", 0.3341, 0.9998, 0.0563], ["Ga", 0.1682, 0.1685, 0.0576], ["Ga", 0.3325, 0.4996, 0.058], ["Ga", 0.5006, 0.8343, 0.0565], ["Ga", 0.5014, 0.3329, 0.0568], ["Ga", 0.6669, 0.6673, 0.0574], ["Ga", 0.8332, 0.0012, 0.0564], ["Ga", 0.6667, 0.1681, 0.0563], ["Ga", 0.8335, 0.4993, 0.0559], ["Ga", 0.0001, 0.8332, 0.0582], ["Ga", 0.9984, 0.3322, 0.057], ["N", 0.0, 0.5, 0.071], ["N", 0.1667, 0.8333, 0.071], ["N", 0.0, 0.0, 0.071], ["N", 0.1667, 0.3333, 0.071], ["N", 0.3333, 0.6667, 0.071], ["N", 0.3333, 0.1667, 0.071], ["N", 0.5, 0.5, 0.071], ["N", 0.6667, 0.8333, 0.071], ["N", 0.5, 0.0, 0.071], ["N", 0.6667, 0.3333, 0.071], ["N", 0.8333, 0.6667, 0.071], ["N", 0.8333, 0.1667, 0.071], ["Ga", 0.0, 0.5, 0.114], ["Ga", 0.1667, 0.8333, 0.114], ["Ga", 0.0, 0.0, 0.114], ["Ga", 0.1667, 0.3333, 0.114], ["Ga", 0.3333, 0.6667, 0.114], ["Ga", 0.3333, 0.1667, 0.114], ["Ga", 0.5, 0.5, 0.114], ["Ga", 0.6667, 0.8333, 0.114], ["Ga", 0.5, 0.0, 0.114], ["Ga", 0.6667, 0.3333, 0.114], ["Ga", 0.8333, 0.6667, 0.114], ["Ga", 0.8333, 0.1667, 0.114], ["N", 0.1667, 0.6667, 0.128], ["N", 0.3333, 1.0, 0.128], ["N", 0.1667, 0.1667, 0.128], ["N", 0.3333, 0.5, 0.128], ["N", 0.5, 0.8333, 0.128], ["N", 0.5, 0.3333, 0.128], ["N", 0.6667, 0.6667, 0.128], ["N", 0.8333, 1.0, 0.128], ["N", 0.6667, 0.1667, 0.128], ["N", 0.8333, 0.5, 0.128], ["N", 0.0, 0.8333, 0.128], ["N", 1.0, 0.3333, 0.128], ["Ga", 0.1667, 0.6667, 0.1709], ["Ga", 0.3333, 1.0, 0.1709], ["Ga", 0.1667, 0.1667, 0.1709], ["Ga", 0.3333, 0.5, 0.1709], ["Ga", 0.5, 0.8333, 0.1709], ["Ga", 0.5, 0.3333, 0.1709], ["Ga", 0.6667, 0.6667, 0.1709], ["Ga", 0.8333, 1.0, 0.1709], ["Ga", 0.6667, 0.1667, 0.1709], ["Ga", 0.8333, 0.5, 0.1709], ["Ga", 0.0, 0.8333, 0.1709], ["Ga", 1.0, 0.3333, 0.1709], ["N", 0.0, 0.5, 0.185], ["N", 0.1667, 0.8333, 0.185], ["N", 0.0, 0.0, 0.185], ["N", 0.1667, 0.3333, 0.185], ["N", 0.3333, 0.6667, 0.185], ["N", 0.3333, 0.1667, 0.185], ["N", 0.5, 0.5, 0.185], ["N", 0.6667, 0.8333, 0.185], ["N", 0.5, 0.0, 0.185], ["N", 0.6667, 0.3333, 0.185], ["N", 0.8333, 0.6667, 0.185], ["N", 0.8333, 0.1667, 0.185], ["Ga", 0.0, 0.5, 0.2279], ["Ga", 0.1667, 0.8333, 0.2279], ["Ga", 0.0, 0.0, 0.2279], ["Ga", 0.1667, 0.3333, 0.2279], ["Ga", 0.3333, 0.6667, 0.2279], ["Ga", 0.3333, 0.1667, 0.2279], ["Ga", 0.5, 0.5, 0.2279], ["Ga", 0.6667, 0.8333, 0.2279], ["Ga", 0.5, 0.0, 0.2279], ["Ga", 0.6667, 0.3333, 0.2279], ["Ga", 0.8333, 0.6667, 0.2279], ["Ga", 0.8333, 0.1667, 0.2279], ["N", 0.1667, 0.6667, 0.242], ["N", 0.3333, 1.0, 0.242], ["N", 0.1667, 0.1667, 0.242], ["N", 0.3333, 0.5, 0.242], ["N", 0.5, 0.8333, 0.242], ["N", 0.5, 0.3333, 0.242], ["N", 0.6667, 0.6667, 0.242], ["N", 0.8333, 1.0, 0.242], ["N", 0.6667, 0.1667, 0.242], ["N", 0.8333, 0.5, 0.242], ["N", 0.0, 0.8333, 0.242], ["N", 1.0, 0.3333, 0.242], ["H", 0.3333, 1.0, 0.2643], ["H", 0.1667, 0.1667, 0.2643], ["H", 0.3333, 0.5, 0.2643], ["H", 0.5, 0.8333, 0.2643], ["H", 0.6667, 0.6667, 0.2643], ["H", 0.6667, 0.1667, 0.2643], ["H", 0.8333, 0.5, 0.2643], ["H", 0.0, 0.8333, 0.2643], ["H", 1.0, 0.3333, 0.2643], ["O", 0.9961, 0.4863, 0.6574], ["B", 0.1455, 0.0083, 0.8456], ["B", 0.205, 0.3985, 0.7158], ["O", 0.6434, 0.1292, 0.6938], ["O", 0.7228, 0.4945, 0.9065], ["O", 0.7745, 0.7802, 0.7443], ["O", 0.4943, 0.0406, 0.6529], ["O", 0.6632, 0.1474, 0.9162], ["O", 0.2064, 0.0537, 0.646], ["O", 0.8703, 0.7692, 0.9588], ["O", 0.1727, 0.1309, 0.6926], ["O", 0.2522, 0.2418, 0.9037], ["O", 0.8393, 0.5928, 0.8126], ["O", 0.0721, 0.2867, 0.8271], ["O", 0.552, 0.5205, 0.8828], ["O", 0.2669, 0.9994, 0.8407], ["Y", 0.7129, 0.162, 0.7719], ["O", 0.3634, 0.6425, 0.9621], ["O", 0.4797, 0.5001, 0.9638], ["B", 0.8714, 0.0491, 0.6668], ["Y", 0.0873, 0.2749, 0.8783], ["O", 0.1897, 0.3518, 0.6535], ["O", 0.4636, 0.293, 0.719], ["B", 0.9478, 0.271, 0.8205], ["O", 0.5021, 0.2063, 0.8931], ["B", 0.6556, 0.1081, 0.9461], ["B", 0.1303, 0.0765, 0.6669], ["O", 0.3745, 0.8782, 0.8201], ["O", 0.0468, 0.9754, 0.8252], ["O", 0.9911, 0.6943, 0.7002], ["O", 0.9414, 0.6425, 0.7517], ["B", 0.8927, 0.0469, 0.7262], ["O", 0.8661, 0.1611, 0.6522], ["B", 0.1509, 0.663, 0.8978], ["O", 0.9787, 0.9897, 0.7323], ["O", 0.1148, 0.4437, 0.7075], ["B", 0.5947, 0.0102, 0.7115], ["B", 0.2536, 0.8719, 0.8295], ["O", 0.8747, 0.0555, 0.8795], ["O", 0.8432, 0.6561, 0.6581], ["B", 0.3132, 0.4117, 0.6676], ["O", 0.3246, 0.4401, 0.6973], ["O", 0.5832, 0.0813, 0.8663], ["O", 0.3237, 0.17, 0.9596], ["B", 0.4036, 0.5562, 0.95], ["O", 0.079, 0.9886, 0.9622], ["Y", 0.2424, 0.3545, 0.7867], ["O", 0.7308, 0.9105, 0.6592], ["B", 0.0166, 0.8401, 0.9583], ["O", 0.1368, 0.1193, 0.7827], ["Y", 0.8991, 0.3145, 0.6877], ["O", 0.0375, 0.3525, 0.9181], ["B", 0.7731, 0.3893, 0.7399], ["O", 0.0238, 0.6088, 0.9041], ["O", 0.3579, 0.6799, 0.6542], ["O", 0.3823, 0.5181, 0.9217], ["O", 0.561, 0.0117, 0.7396], ["B", 0.5947, 0.1507, 0.6671], ["O", 0.8137, 0.0487, 0.7484], ["B", 0.9025, 0.8838, 0.7523], ["O", 0.294, 0.7989, 0.7166], ["O", 0.7079, 0.3799, 0.7653], ["B", 0.3648, 0.4266, 0.8429], ["O", 0.2019, 0.0164, 0.919], ["B", 0.2657, 0.6271, 0.7681], ["B", 0.7949, 0.9435, 0.8973], ["O", 0.5314, 0.0229, 0.959], ["O", 0.6242, 0.7085, 0.7949], ["O", 0.7741, 0.6227, 0.8604], ["B", 0.5353, 0.6625, 0.818], ["Y", 0.4867, 0.2093, 0.8432], ["O", 0.5428, 0.7453, 0.8405], ["B", 0.489, 0.9777, 0.8053], ["O", 0.6885, 0.8293, 0.9593], ["O", 0.2781, 0.7151, 0.8909], ["O", 0.5638, 0.515, 0.7404], ["O", 0.923, 0.3899, 0.8211], ["B", 0.2599, 0.834, 0.7421], ["O", 0.6656, 0.2898, 0.6579], ["B", 0.7861, 0.5461, 0.8391], ["Y", 0.4897, 0.3724, 0.924], ["Y", 0.2401, 0.1274, 0.7364], ["O", 0.5272, 0.1162, 0.8042], ["O", 0.6562, 0.8631, 0.8911], ["O", 0.2947, 0.462, 0.8621], ["Y", 0.4484, 0.6616, 0.8854], ["O", 0.6665, 0.3582, 0.9564], ["Y", 0.8491, 0.3983, 0.9212], ["B", 0.0686, 0.3795, 0.9471], ["O", 0.437, 0.5178, 0.8186], ["B", 0.577, 0.138, 0.8927], ["O", 0.3514, 0.2986, 0.8389], ["O", 0.7342, 0.3992, 0.8454], ["B", 0.6859, 0.5483, 0.8839], ["O", 0.7897, 0.4856, 0.7161], ["O", 0.3828, 0.6347, 0.7584], ["O", 0.9862, 0.0259, 0.656], ["B", 0.2031, 0.1068, 0.898], ["O", 0.1877, 0.319, 0.7395], ["O", 0.8854, 0.0892, 0.6979], ["Y", 0.5916, 0.4957, 0.6929], ["O", 0.5829, 0.9412, 0.7949], ["O", 0.1659, 0.5127, 0.7836], ["O", 0.6171, 0.6983, 0.6867], ["B", 0.9122, 0.6148, 0.723], ["B", 0.0506, 0.9976, 0.7953], ["O", 0.7868, 0.1659, 0.9587], ["O", 0.4406, 0.4392, 0.6548], ["B", 0.2103, 0.0663, 0.9468], ["B", 0.8473, 0.3718, 0.8475], ["O", 0.8546, 0.9029, 0.9198], ["Y", 0.0372, 0.6104, 0.7939], ["O", 0.4044, 0.3124, 0.7684], ["O", 0.0093, 0.4561, 0.9597], ["O", 0.2329, 0.735, 0.7661], ["Y", 0.2008, 0.6522, 0.6826], ["O", 0.95, 0.8804, 0.78], ["O", 0.5972, 0.8887, 0.7033], ["O", 0.2421, 0.9417, 0.7487], ["O", 0.0925, 0.7801, 0.963], ["O", 0.8296, 0.1496, 0.8139], ["B", 0.7962, 0.8352, 0.9452], ["B", 0.4788, 0.3714, 0.7436], ["Y", 0.6918, 0.9766, 0.8464], ["Y", 0.7261, 0.6013, 0.7736], ["O", 0.0995, 0.7673, 0.6555], ["O", 0.1314, 0.7566, 0.8286], ["O", 0.1297, 0.0539, 0.8722], ["O", 0.1405, 0.3299, 0.9622], ["B", 0.9728, 0.7034, 0.6697], ["B", 0.6432, 0.8263, 0.6826], ["O", 0.8814, 0.3326, 0.8719], ["Y", 0.5889, 0.8162, 0.7544], ["O", 0.8349, 0.3126, 0.7351]]}, "definitions": "The barrier for holes is the channel's valence edge less the insulator's, and that for electrons is the insulator's conduction edge less the channel's. By our own rule, the glass's valence edge passes over one filled level for every 20 anions, which in oxides usually puts it 0.2 to 0.7 eV under the highest, and with nitrogen can put it further. Its conduction edge passes over up to as many empty levels that are spread over fewer than ten atoms.", "run_times": ["r²SCAN and HSE06 on the channel's crystal (4 atoms): 11 s on 16 vCPUs (Intel Xeon).", "melt, quench and vibrations of the glass with PET-MAD, 6 runs (125 atoms): 1,434 to 1,742 s each on 4 vCPUs (Intel Xeon).", "r²SCAN relaxation of the glass in the DFT code, 6 runs (125 atoms): 213 to 490 s each on 16 vCPUs (AMD EPYC, Intel Xeon).", "levels of the glass in the DFT code, once with HSE06 and twice with dielectric-dependent PBE0, 6 runs (125 atoms): 249 to 910 s each on 16 vCPUs (AMD EPYC, Intel Xeon).", "melt and quench of the insulator on the channel with PET-MAD, 10 runs (302 atoms): 720 to 1,773 s each on 16 vCPUs (AMD EPYC, Intel Xeon).", "r²SCAN relaxation of the stack in the DFT code, 10 runs (392 atoms): 512 to 1,611 s each on 16 vCPUs (AMD EPYC, Intel Xeon)."]}